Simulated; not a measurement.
{"formula": "AuInTe2", "space_group": "I-42m", "property": "Seebeck coefficient against doping and temperature", "of": {"carriers": "holes"}, "method": {"name": "Boltzmann equation at a constant relaxation time, on r²SCAN's bands with spin–orbit coupling and without rVV10", "program": "The DFT code and BoltzTraP2 26.3.1", "known_error": "In our only tests with gaps over 1 eV in r²SCAN, on three oxides and TiCoSb, whose gaps reach 2.2 eV, it fell short of all 14 measured coefficients, typically by a third."}, "notes": ["BoltzTraP2 interpolated the bands from 298 k-points that symmetry leaves distinct, and misses further points near the edges by about 3 meV.", "Each mass is that of one parabolic band with as many holes and the same conductivity or Seebeck coefficient.", "The values without an axis are for grains of all orientations side by side.", "While one sign of carrier conducts, the coefficient depends on how the relaxation time changes with energy, and not on its length. The second set of values has scattering in proportion to the density of states, which in doped crystals missed measurements by more, nearly always falling short, and sometimes had the wrong sign.", "The highest power factor is sought among the dopings of 10¹⁷ to 10²¹ per cm³ that give the coefficient the carriers' own sign, and leave the Fermi level within 0.5 eV of the gap.", "Doping only moves the Fermi level in the static crystal's bands, which is crude at 10²¹ per cm³. Phonon drag and polarons are left out, and whether the crystal can be so doped or so heated isn't calculated.", "The remaining notes are on the crystal's structure and ground state.", "The gap in r²SCAN+rVV10 is typically 20 to 30% too narrow, by our tests."], "caution": "Some of these results are doubtful; see the notes after them.", "structure": {"cell": {"a": 6.231, "c": 13.747}, "sites": [["Au", "4e", 0, 0, 0.1033], ["In", "4d", 0, 0.5, 0.25], ["Te", "8i", 0.2084, 0.2084, 0.3784]], "relaxed_in": "r²SCAN+rVV10", "starting_structure": "a calculated one from the Open Quantum Materials Database"}, "values": {"net_doping_per_cm3": [1e+18, 1e+19, 1e+20, 1e+21], "seebeck_coefficient_microvolt_per_K": {"300 K": [602, 404, 212, 69], "600 K": [693, 495, 299, 120], "900 K": [737, 544, 346, 156]}, "seebeck_coefficient_with_scattering_by_density_of_states_microvolt_per_K": {"300 K": [547, 349, 157, 1], "600 K": [630, 432, 235, 55], "900 K": [609, 486, 290, 103]}, "seebeck_coefficient_by_axis_microvolt_per_K": {"a": {"300 K": [599, 401, 209, 65], "600 K": [688, 490, 294, 115], "900 K": [734, 540, 343, 153]}, "c": {"300 K": [614, 417, 226, 84], "600 K": [710, 512, 316, 134], "900 K": [748, 556, 358, 165]}}, "conductivity_over_relaxation_time_1e18_per_ohm_m_s": {"300 K": [0.046, 0.46, 4.4, 29], "600 K": [0.03, 0.3, 2.9, 22], "900 K": [0.021, 0.21, 2.0, 17]}, "conductivity_over_relaxation_time_by_axis_1e18_per_ohm_m_s": {"a": {"300 K": [0.056, 0.55, 5.3, 34], "600 K": [0.035, 0.35, 3.4, 25], "900 K": [0.024, 0.24, 2.3, 19]}, "c": {"300 K": [0.027, 0.27, 2.6, 21], "600 K": [0.02, 0.2, 2.0, 16], "900 K": [0.015, 0.15, 1.5, 12]}}, "undoped_seebeck_coefficient_microvolt_per_K": {"900 K": -403}, "undoped_seebeck_coefficient_with_scattering_by_density_of_states_microvolt_per_K": {"900 K": -715}, "undoped_seebeck_coefficient_by_axis_microvolt_per_K": {"a": {"900 K": -380}, "c": {"900 K": -464}}, "undoped_conductivity_over_relaxation_time_1e18_per_ohm_m_s": {"900 K": 0.0025}, "undoped_conductivity_over_relaxation_time_by_axis_1e18_per_ohm_m_s": {"a": {"900 K": 0.0027}, "c": {"900 K": 0.0021}}, "undoped_carriers_of_each_sign_per_cm3": {"900 K": 2.9e+16}, "fermi_level_below_the_valence_band_top_eV": {"300 K": [-0.12, -0.06, 0.01, 0.12], "600 K": [-0.31, -0.19, -0.06, 0.08], "900 K": [-0.52, -0.34, -0.16, 0.04]}, "conductivity_mass_in_electron_masses": {"300 K": [0.61, 0.61, 0.64, 0.96], "600 K": [0.93, 0.93, 0.97, 1.3], "900 K": [1.4, 1.4, 1.4, 1.7]}, "seebeck_mass_in_electron_masses": {"300 K": [2.3, 2.3, 2.3, 2.4], "600 K": [2.4, 2.4, 2.3, 2.2], "900 K": [2.3, 2.3, 2.3, 2.2]}, "highest_power_factor_over_relaxation_time_1e10_W_per_m_K2_s": {"300 K": 22, "600 K": 37, "900 K": 42}, "doping_at_that_power_factor_per_cm3": {"300 K": 2e+20, "600 K": 4e+20, "900 K": 7e+20}, "seebeck_coefficient_at_that_power_factor_microvolt_per_K": {"300 K": 158, "600 K": 179, "900 K": 190}, "gap_of_these_bands_eV": 1.35}, "ground_state": {"method": "r²SCAN+rVV10", "program": "dft", "energy_above_hull_meV_per_atom": 8, "magnetic_order": "none"}, "notes_on_the_results": {"notes": ["The bands have a gap of 1.35 eV, against a gap of 1.42 eV without spin–orbit coupling.", "Within 0.3 eV of their top, the valence bands have maxima at Γ (one valley), at Γ (one valley, 0.02 eV lower), at a point near k = (0.58, 0, 0) (4 valleys, in one spin–orbit branch, 0.07 eV lower), at a point near k = (0.6, 0.4, 0) (4 valleys, in one spin–orbit branch, 0.17 eV lower) and further off at other points. Here k is in the reciprocal axes of the conventional cell. Valleys with a barrier of under 15 meV between them count as one. Where the coupling parts the spins, a valley that is named for a point may lie beside it.", "At 900 K and light doping, the undoped crystal's own electrons and holes shrink the second set's values, which then hang on the gap.", "The undoped values hang on the gap, and the coefficient above all on the assumption that electrons and holes have the same relaxation time. At 900 K they hold only for a perfect crystal, since a real one's defects can outnumber so few carriers. At 300 and 600 K the gap is too wide for the sums to give them."]}, "run_times": {"this_property": ["r²SCAN single point, 2 runs (8 atoms): 8 s (32 k-points) and 14 s (147 k-points) on 4 vCPUs (AMD EPYC).", "r²SCAN single point with band energies, 2 runs (8 atoms, 32 k-points): 12 s (bands at 10 k-points) and 18 s (bands at 40 k-points) on 4 vCPUs (AMD EPYC).", "r²SCAN+SOC single point with band energies, 4 runs (8 atoms, 32 k-points): from 20 s (bands at 20 k-points) to 62 s (bands at 110 k-points) on 16 vCPUs, summing to 2.5 min.", "BoltzTraP2, band interpolation and Boltzmann transport (8 atoms, 18 bands, 298 irreducible k-points): 9 s on 4 vCPUs (AMD EPYC).", "BoltzTraP2, band interpolation and search for valleys (8 atoms, 18 bands, 298 irreducible k-points): 7 s on 4 vCPUs (AMD EPYC).", "Together these used 44 vCPU-minutes."]}}